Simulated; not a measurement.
{"formula": "KCeNiS3", "space_group": "Cmcm", "property": "magnetic ground state among collinear orders", "method": {"name": "r²SCAN", "program": "dft", "known_error": "On insulators without a U in our tests, it told rightly whether a magnet has a net moment or is an antiferromagnet in 124 of 135, missed measured ordered moments by 0.4 μB on average, and gave an order to 9 of 22 that really have none. Its competing phases and elements may have used any of our builds. Put on one zero, their energies agreed within 0.13 meV per atom in nine of ten, but about one magnetic run in fifty ended in another state."}, "notes": ["The moments are spins alone, and a site's is that within a sphere whose radius is about 0.4 of its atom's shortest bond.", "A label such as S1 counts that element's sites, in the structure's order.", "r²SCAN leaves the 4f electron of trivalent Ce at the Fermi level, which can make an insulator a metal. A partly filled 4f shell has several states in r²SCAN, and a calculation can end in one that is up to 0.1 eV per atom above the lowest.", "r²SCAN's large moments can open a gap in a chalcogenide or pnictide of Fe, Co or Ni that is really a metal, as FeSe is, though a real gap may also be over twice as wide."], "caution": "Some of these results are doubtful; see the notes after them.", "structure": {"cell": {"a": 4.035, "b": 13.584, "c": 10.593}, "sites": [["K", "4c", 0, 0.2589, 0.25], ["Ce", "4a", 0, 0, 0], ["Ni", "4c", 0, 0.5348, 0.25], ["S", "4c", 0, 0.9471, 0.25], ["S", "8f", 0, 0.3749, 0.5706]], "relaxed_in": "r²SCAN", "starting_structure": "a calculated one from the Alexandria database"}, "values": {"magnetic_order": "ferromagnetic", "kind_of_order_is_decided_in_this_method": false, "net_moment_μB_per_formula_unit": 1.0, "magnetisation_T": 0.08, "site_moments_μB": {"Ce": -0.26, "Ni": 0.96, "S1": 0.08, "S2": 0.06}, "list_of_orders": [{"order": "spins opposed in none of the Ni–Ni pairs at 4.03 Å, none at 5.38 Å and all at 7.09 Å", "energy_meV_per_magnetic_atom": -0.3}, {"order": "parallel spins", "energy_meV_per_magnetic_atom": 0}, {"order": "spins opposed in all of the Ni–Ni pairs at 4.03 Å, all at 5.38 Å and half at 7.09 Å", "energy_meV_per_magnetic_atom": 2.8}, {"order": "spins opposed in half of the Ni–Ni pairs at 4.03 Å, none at 5.38 Å and 1/4 at 7.09 Å", "energy_meV_per_magnetic_atom": 6.6}]}, "ground_state": {"method": "r²SCAN", "program": "dft", "energy_above_hull_meV_per_atom": 40}, "notes_on_the_results": {"notes": ["By their coarse meshes of k-points, the list's energies can be several meV off.", "The magnetic order is undecided, since the lowest states are too close to rank with confidence. One of them has opposed spins and no net moment, and the values are for another. The opposed moments on Ce are too small to count in the order's name, and over 0.5 μB they would make it ferrimagnetic.", "No state is clearly lower than this one, of those found from 11 collinear starts. The list's distances and energies, per Ni, are from rougher runs with fewer k-points, on the structure relaxed from parallel spins. With the full k-points, and relaxed only where that promised a gain, the best other state lies 0.3 meV per Ni lower. That is so slight that parallel spins are shown by convention. The list leaves out further states, from +6.7 up.", "Its Ce comes out tetravalent, with no moment, which is doubtful in a compound without N, O, F or Cl: in our tests Ce was trivalent in all 30 such compounds that had a gap and a measured structure, though most of their formulas ask for that. So the real crystal, if it exists, may have moments on Ce, and then a narrower gap or none, whatever the method's usual error."]}}